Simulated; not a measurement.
{"material": "amorphous SiO₂/largely crystalline HfO₂ with an oxide layer of 50% Ga and 50% In, at 10.9×10¹⁴ cations/cm²", "family": "thinner and thicker dipole layers between amorphous silica and largely crystalline hafnia", "design": {"dopant": "In", "codopant": "Ga", "share": 50, "cations": 12}, "added_cations_1e14_per_cm2": {"Ga": 5.44, "In": 5.44}, "method": "Learned potentials made this structure. NEP89 quenched the two films, and PET-MAD relaxed them, and then, with every mass set to 25 u, melted the middle of the stack at 5000 K, held it at 3200 K for 4.5 ps, cooled it to 1400 K in 9 ps and then to 100 K, and relaxed it. r²SCAN at 500 eV (PAW, Γ point, dipole correction) then relaxed it for up to 12 steps, towards 0.12 eV/Å. Atoms tagged 0 stayed where the potentials put them, and those tagged 2 moved as one body. The undoped stacks' and crystalline oxides' values were calculated beforehand in the DFT code, with the same PAW files. A threshold shift is the vacuum step of a blank, which is the same stack with a layer of HfO₂, less this stack's. The blank's layer has as many cations as this one. What HSE06 adds to the blank is taken from a blank with eight. No cell was tested for whether bonds still join the silica to the hafnia.", "check_against_measurements": "At this dose the method failed its check. With La, Al and Y, mean shifts from the blank were 0.37 V off, where predicting no shift gives 0.29, though the three came out in the measured order. From the stack with no layer, which wasn't the check's zero, they were 0.20 V off. The measured values were interpolated or scaled from other doses, and the other elements and quantities are unchecked at this one. No measured shift was compared for Ga. No measured shift was compared for In.", "limits": "There is no silicon channel, gate metal or fixed charge, and the layer was put at the interface by hand. The potentials have no explicit long-range electrostatics. PET-MAD's energies favour large dipoles more than r²SCAN's do, so it probably exaggerates differences between layers. The slab's free faces can set its gap. The melt's height is fixed by an assumed volume for each oxide, which the added thickness mostly repeats.", "note": "This is one small glass. Its step scatters from glass to glass by 0.6 to 1.2 V, depending on the layer, so only the mean of many is a prediction. A state's shares are as the DFT code divides it among the atoms, and another division would give other shares.", "zero_of_the_shifts": "The blank only adds HfO₂ to HfO₂, which should shift nothing, yet its vacuum step lies 0.41 ± 0.05 V from that of the stack with no layer, for an unknown cause. So the zero of these shifts is unsure by about that much, and those from the blank were mostly more negative than the measured ones. This layer's mean shift is negative from the blank and positive from the stack with no layer, so the calculation doesn't show which way it moves a threshold.", "threshold_shift_of_all_cells_V": {"mean": -0.045, "standard_error": 0.074, "cells": 126, "mean_from_the_stack_with_no_layer": 0.359}, "r2SCAN": {"vacuum_step_hafnia_less_silica_eV": 0.023, "slab_gap_eV": 2.341, "highest_filled_state_shares": {"Si": 0.0, "O": 0.95, "Hf": 0.05, "Ga": 0.0, "In": 0.0}, "lowest_empty_state_shares": {"Si": 0.04, "O": 0.56, "Hf": 0.02, "Ga": 0.05, "In": 0.34}, "threshold_shift_V": -1.875, "largest_force_left_eV_per_angstrom": 0.118, "dopants": {"Ga": {"effective_coordination_number": 4.24, "oxygen_bond_angstrom": 1.88, "share_of_its_oxygens_on_Si": 0.28, "share_of_its_oxygens_on_Hf": 0.72}, "In": {"effective_coordination_number": 5.0, "oxygen_bond_angstrom": 2.136, "share_of_its_oxygens_on_Si": 0.27, "share_of_its_oxygens_on_Hf": 0.77}}, "Si_O_Si_bridges": 41, "oxygens_on_one_Si": 14, "O_O_bonds": 0}, "structure_from_the_learned_potentials": {"cell_angstrom": [10.5, 10.5, 30.0], "elements": "Si O O O O O O Si O Si O O Si O Si Si O O O O O O O Si O Si Si Si O Si O O Si O Si O O O Si Si O O O O O O Si Si O O O O O O Si Si O O O O O Si Si O O O O Si O Si O Si Hf O O Hf O O Hf Hf Hf O O Hf O O Hf O O O O O O Hf Hf O O Hf O O O O O O O O Hf O O Hf O O Hf Hf O O Hf O O O O O O Hf O Hf O O O Hf O O O Hf Hf Hf Hf O O O O O Hf Hf O Ga O O In In In O Ga O O Ga In O O O O Ga O O O O In Ga Ga O O O O In", "tags": "111010101010111010011001010101100011111010010110000111001101001101000001211112221112221121212212111211121112221221221211222121111212212121212222111111111111111111111111111111", "positions_angstrom": [[8.266, 3.22, 11.605], [0.747, 0.055, 10.391], [10.039, 4.13, 20.112], [4.388, 4.452, 6.261], [4.038, 6.624, 13.389], [7.135, 4.186, 6.194], [4.533, 1.784, 11.947], [8.097, 5.47, 6.57], [9.318, 2.134, 11.187], [2.338, 1.19, 6.006], [6.377, 1.355, 10.013], [5.652, 2.505, 7.639], [5.76, 7.441, 9.823], [7.099, 6.537, 10.033], [10.118, 4.026, 13.695], [0.326, 8.301, 8.631], [9.663, 7.124, 12.522], [5.387, 7.601, 8.239], [7.51, 8.94, 7.172], [8.635, 9.579, 11.714], [4.876, 5.598, 16.203], [2.685, 3.723, 7.973], [7.8, 0.941, 7.763], [1.421, 4.417, 11.062], [9.202, 10.196, 5.617], [6.011, 1.36, 11.59], [0.176, 9.542, 5.948], [4.226, 5.747, 11.964], [9.549, 5.746, 5.869], [3.155, 1.16, 11.373], [0.61, 5.769, 10.607], [5.148, 8.707, 5.977], [6.307, 1.23, 8.41], [0.181, 9.492, 7.562], [1.81, 9.35, 10.658], [7.32, 4.488, 16.877], [9.865, 7.958, 9.891], [4.579, 6.811, 10.752], [7.36, 5.157, 9.275], [5.132, 10.328, 6.233], [8.605, 4.156, 12.929], [1.743, 5.409, 6.033], [5.978, 4.854, 8.475], [2.944, 4.874, 11.476], [0.517, 6.892, 7.84], [3.228, 1.626, 9.802], [6.462, 5.763, 16.467], [0.481, 6.482, 6.266], [0.49, 7.967, 5.481], [2.345, 2.781, 5.548], [3.814, 0.568, 5.688], [6.278, 8.87, 10.4], [1.849, 8.564, 9.252], [0.698, 4.082, 12.49], [2.765, 4.144, 6.403], [6.256, 7.944, 6.908], [5.505, 4.836, 12.324], [5.415, 2.717, 15.232], [8.501, 5.274, 8.145], [6.958, 2.489, 12.304], [6.557, 0.323, 5.57], [7.849, 10.387, 6.501], [7.055, 9.183, 11.783], [1.241, 8.225, 11.715], [1.267, 0.123, 5.376], [1.34, 3.221, 9.939], [5.297, 0.058, 7.859], [2.272, 2.344, 8.719], [1.971, 1.234, 7.589], [5.749, 4.013, 7.085], [7.004, 6.656, 6.29], [0.062, 7.174, 11.181], [10.035, 2.202, 24.189], [9.422, 1.643, 19.462], [7.42, 3.85, 20.876], [0.771, 5.737, 20.5], [1.591, 10.166, 15.348], [3.637, 3.951, 24.616], [2.195, 7.45, 23.094], [4.786, 5.699, 24.182], [8.44, 0.413, 18.144], [7.007, 0.459, 16.669], [4.959, 7.239, 20.115], [10.033, 5.702, 24.197], [6.035, 5.7, 22.597], [6.077, 0.449, 24.563], [0.54, 2.259, 20.501], [1.984, 3.863, 20.934], [8.885, 7.453, 24.624], [4.094, 9.57, 19.985], [8.889, 0.458, 24.624], [7.009, 9.222, 18.759], [8.886, 3.95, 24.619], [4.784, 9.197, 24.187], [0.586, 9.259, 16.774], [0.785, 9.195, 22.612], [4.94, 8.375, 15.143], [8.37, 3.906, 18.854], [9.571, 8.586, 15.07], [0.828, 3.953, 24.562], [7.338, 7.542, 20.92], [1.914, 9.416, 18.364], [7.047, 2.276, 18.494], [3.313, 9.198, 22.8], [4.362, 3.196, 17.681], [6.896, 5.947, 14.738], [1.187, 1.23, 14.233], [8.564, 2.203, 22.8], [0.829, 0.452, 24.562], [7.45, 7.452, 23.09], [4.492, 0.464, 17.55], [3.637, 7.45, 24.614], [10.036, 9.201, 24.199], [3.004, 0.541, 19.1], [8.563, 9.204, 22.813], [3.309, 5.7, 22.798], [3.404, 7.058, 15.776], [0.792, 2.201, 22.606], [4.902, 4.521, 20.234], [6.952, 0.39, 20.917], [0.783, 5.704, 22.61], [3.316, 2.199, 22.805], [6.078, 3.956, 24.562], [3.39, 3.812, 19.354], [3.638, 0.448, 24.618], [6.024, 9.095, 20.545], [1.828, 0.703, 20.817], [6.99, 7.998, 12.859], [6.963, 7.251, 16.938], [7.451, 0.453, 23.096], [2.114, 7.268, 20.937], [8.562, 5.703, 22.809], [6.077, 7.446, 24.558], [8.405, 7.469, 18.805], [7.448, 3.953, 23.09], [3.199, 7.831, 19.368], [4.784, 2.2, 24.194], [9.502, 6.544, 17.291], [6.038, 2.206, 22.612], [7.431, 5.677, 19.146], [0.827, 7.452, 24.572], [6.038, 9.196, 22.605], [2.199, 3.95, 23.089], [2.2, 0.449, 23.091], [9.423, 9.15, 18.048], [6.175, 5.804, 20.6], [10.453, 10.494, 13.154], [10.162, 5.194, 14.801], [5.67, 9.244, 16.968], [0.753, 5.488, 16.927], [6.42, 3.928, 13.913], [1.913, 2.398, 15.811], [9.738, 8.816, 13.278], [6.315, 10.497, 12.355], [10.169, 2.553, 14.322], [5.716, 7.319, 13.885], [6.087, 2.293, 20.498], [3.16, 10.019, 11.259], [2.418, 5.233, 15.676], [7.814, 4.05, 10.334], [9.952, 6.998, 19.903], [5.721, 1.874, 17.098], [2.13, 1.617, 12.526], [10.067, 3.782, 17.456], [4.126, 1.979, 19.993], [1.515, 7.506, 16.324], [3.627, 3.629, 15.837], [9.886, 0.484, 11.461], [0.597, 2.312, 17.149], [1.715, 2.259, 18.695], [4.026, 7.816, 17.498], [10.119, 0.779, 16.933], [2.092, 5.572, 18.788], [8.855, 6.705, 15.322]]}, "structure_after_r2SCAN": {"cell_angstrom": [10.5, 10.5, 30.0], "elements": "Si O O O O O O Si O Si O O Si O Si Si O O O O O O O Si O Si Si Si O Si O O Si O Si O O O Si Si O O O O O O Si Si O O O O O O Si Si O O O O O Si Si O O O O Si O Si O Si Hf O O Hf O O Hf Hf Hf O O Hf O O Hf O O O O O O Hf Hf O O Hf O O O O O O O O Hf O O Hf O O Hf Hf O O Hf O O O O O O Hf O Hf O O O Hf O O O Hf Hf Hf Hf O O O O O Hf Hf O Ga O O In In In O Ga O O Ga In O O O O Ga O O O O In Ga Ga O O O O In", "tags": "111010101010111010011001010101100011111010010110000111001101001101000001211112221112221121212212111211121112221221221211222121111212212121212222111111111111111111111111111111", "positions_angstrom": [[8.253, 3.124, 11.512], [0.766, -0.052, 10.362], [9.893, 3.985, 19.839], [4.388, 4.452, 6.261], [3.974, 6.489, 13.222], [7.135, 4.186, 6.194], [4.499, 1.771, 11.931], [8.097, 5.47, 6.57], [9.301, 2.055, 11.045], [2.338, 1.19, 6.006], [6.366, 1.306, 10.011], [5.652, 2.505, 7.639], [5.729, 7.373, 9.805], [7.102, 6.521, 10.033], [10.068, 3.919, 13.586], [0.326, 8.301, 8.631], [9.66, 7.114, 12.458], [5.387, 7.601, 8.239], [7.51, 8.94, 7.172], [8.519, 9.565, 11.564], [4.772, 5.481, 15.968], [2.685, 3.723, 7.973], [7.8, 0.941, 7.763], [1.364, 4.328, 10.99], [9.202, 10.196, 5.617], [5.968, 1.316, 11.583], [0.176, 9.542, 5.948], [4.191, 5.58, 11.839], [9.549, 5.746, 5.869], [3.152, 1.106, 11.33], [0.548, 5.686, 10.575], [5.148, 8.707, 5.977], [6.307, 1.23, 8.41], [0.181, 9.492, 7.562], [1.862, 9.267, 10.616], [7.248, 4.342, 16.46], [9.892, 7.945, 9.895], [4.55, 6.665, 10.65], [7.36, 5.138, 9.273], [5.132, 10.328, 6.233], [8.599, 4.104, 12.784], [1.743, 5.409, 6.033], [5.978, 4.854, 8.475], [2.903, 4.739, 11.332], [0.517, 6.892, 7.84], [3.242, 1.634, 9.784], [6.353, 5.647, 16.22], [0.481, 6.482, 6.266], [0.49, 7.967, 5.481], [2.345, 2.781, 5.548], [3.814, 0.568, 5.688], [6.132, 8.828, 10.384], [1.882, 8.53, 9.182], [0.694, 3.963, 12.425], [2.765, 4.144, 6.403], [6.256, 7.944, 6.908], [5.441, 4.65, 12.214], [5.3, 2.542, 14.987], [8.501, 5.274, 8.145], [6.983, 2.387, 12.274], [6.557, 0.323, 5.57], [7.849, 10.387, 6.501], [6.959, 9.162, 11.72], [1.361, 8.087, 11.638], [1.267, 0.123, 5.376], [1.26, 3.141, 9.86], [5.297, 0.058, 7.859], [2.272, 2.344, 8.719], [1.971, 1.234, 7.589], [5.749, 4.013, 7.085], [7.004, 6.656, 6.29], [0.102, 7.125, 11.158], [9.894, 2.046, 23.88], [9.256, 1.566, 19.144], [7.26, 3.73, 20.568], [0.638, 5.583, 20.216], [1.496, 10.02, 15.195], [3.496, 3.794, 24.307], [2.053, 7.293, 22.785], [4.644, 5.542, 23.873], [8.281, 0.271, 17.883], [6.875, 0.314, 16.387], [4.841, 7.08, 19.814], [9.892, 5.545, 23.889], [5.894, 5.544, 22.288], [5.936, 0.292, 24.254], [0.395, 2.116, 20.222], [1.833, 3.702, 20.63], [8.744, 7.296, 24.315], [3.963, 9.413, 19.696], [8.747, 0.302, 24.315], [6.844, 9.074, 18.46], [8.745, 3.793, 24.31], [4.642, 9.04, 23.879], [0.439, 9.082, 16.576], [0.643, 9.038, 22.303], [4.8, 8.296, 14.88], [8.262, 3.749, 18.569], [9.37, 8.519, 14.977], [0.687, 3.796, 24.253], [7.201, 7.381, 20.601], [1.777, 9.226, 18.129], [6.903, 2.153, 18.182], [3.171, 9.042, 22.491], [4.231, 3.067, 17.396], [6.792, 5.868, 14.487], [1.087, 1.092, 14.121], [8.423, 2.046, 22.491], [0.687, 0.295, 24.253], [7.309, 7.295, 22.782], [4.336, 0.326, 17.265], [3.495, 7.293, 24.306], [9.894, 9.044, 23.89], [2.854, 0.375, 18.836], [8.422, 9.047, 22.504], [3.168, 5.543, 22.49], [3.272, 6.935, 15.476], [0.65, 2.044, 22.298], [4.742, 4.381, 19.939], [6.837, 0.238, 20.583], [0.642, 5.548, 22.302], [3.174, 2.042, 22.497], [5.936, 3.8, 24.254], [3.253, 3.655, 19.061], [3.496, 0.291, 24.31], [5.876, 8.942, 20.252], [1.673, 0.541, 20.523], [6.983, 7.971, 12.791], [6.9, 7.126, 16.653], [7.31, 0.296, 22.787], [1.987, 7.096, 20.627], [8.421, 5.546, 22.5], [5.935, 7.29, 24.249], [8.288, 7.342, 18.597], [7.307, 3.796, 22.782], [3.083, 7.667, 19.082], [4.642, 2.043, 23.886], [9.455, 6.435, 17.118], [5.896, 2.05, 22.303], [7.263, 5.513, 18.774], [0.686, 7.295, 24.263], [5.897, 9.039, 22.296], [2.058, 3.793, 22.781], [2.059, 0.292, 22.782], [9.307, 9.04, 17.91], [6.052, 5.626, 20.282], [10.333, 10.389, 13.045], [10.084, 5.116, 14.656], [5.523, 9.125, 16.695], [0.669, 5.333, 16.661], [6.419, 3.828, 13.846], [1.797, 2.29, 15.63], [9.482, 8.787, 13.198], [6.212, 10.441, 12.346], [10.054, 2.44, 14.192], [5.644, 7.227, 13.7], [5.948, 2.137, 20.194], [3.209, 9.971, 11.182], [2.323, 5.099, 15.351], [7.764, 3.964, 10.261], [9.784, 6.842, 19.732], [5.57, 1.72, 16.818], [2.069, 1.502, 12.441], [9.936, 3.651, 17.192], [3.978, 1.818, 19.702], [1.384, 7.359, 16.032], [3.526, 3.504, 15.545], [9.85, 0.401, 11.344], [0.427, 2.161, 16.915], [1.565, 2.093, 18.429], [3.893, 7.672, 17.206], [9.964, 0.623, 16.66], [1.965, 5.405, 18.484], [8.732, 6.596, 15.188]]}, "run_times": ["melt and quench of 2 cells with the learned potential PET-MAD, 64 runs (174 atoms): 2,272 to 5,808 s each on 4 vCPUs (AMD EPYC, Intel Xeon).", "r²SCAN relaxation, 127 runs (174 atoms): 98 to 1,355 s each on 16 vCPUs (AMD EPYC, Intel Xeon).", "HSE06 single point, 4 runs (174 atoms): 565 to 763 s each on 16 vCPUs (AMD EPYC)."]}